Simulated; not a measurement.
{"formula": "Ti4GeSi3", "space_group": "P2_1/m", "property": "dilute substitutional solute", "of": {"solute": "As"}, "method": {"name": "r²SCAN supercell, relaxed in a fixed cell and corrected for its strain", "program": "dft", "known_error": "In pure non-magnetic metals, plain r²SCAN missed 22 measured heats of solution by 0.13 eV on average and up to 0.5, 32 changes of volume by 0.6 Å³ and up to 3.8, with transition metals' the worst, and 18 bindings with a vacancy by 0.07 eV and up to 0.2, and all three heats at saturation were 0.3 to 0.7 eV too high; no compound was checked."}, "notes": ["One atom of As took the place of one of Ge or Si or Ti in a supercell of 96 atoms that repeats every 10.0 Å, and the atoms were relaxed in the fixed cell. Each of eight unlike sites was calculated.", "No site between the atoms was calculated. Each relaxation kept its starting symmetry, so a lower form with less would have been missed. Zero-point motion and the entropy of vibrations are left out.", "An element's sites are numbered in the order in which the structure lists them."], "values": {"replaces": "Ge", "heat_of_solution_from_its_element_eV": -0.15, "chemical_potential_of_the_replaced_atom_for_that_heat_from_its_element_eV": 0.0, "heat_of_solution_at_saturation_eV": 0.65, "change_of_volume_Å3_per_solute_atom": -0.3}, "structure": {"cell": {"a": 5.018, "b": 3.649, "c": 13.133, "beta": 90.07}, "sites": [["Ti", "2e", 0.1252, 0.25, 0.0842], ["Ti", "2e", 0.1288, 0.25, 0.5871], ["Ti", "2e", 0.3662, 0.25, 0.8399], ["Ti", "2e", 0.3715, 0.25, 0.3413], ["Ge", "2e", 0.847, 0.25, 0.7737], ["Si", "2e", 0.6423, 0.25, 0.0223], ["Si", "2e", 0.6446, 0.25, 0.5214], ["Si", "2e", 0.8465, 0.25, 0.2735]], "relaxed_in": "r²SCAN", "starting_structure": "an ordered model of a disordered alloy, made by putting other elements into a structure from the Materials Project or the Crystallography Open Database and relaxing it with the learned potential PET-OMat"}, "ground_state": {"method": "r²SCAN", "program": "dft", "energy_above_hull_meV_per_atom": 14, "magnetic_order": "none"}, "notes_on_the_results": {"notes": ["Its heat of solution on Ge is −0.15 eV, counted from black As (space group Cmce, not its usual form), so dissolving it gives off heat. That is for the growth of the host that favours the solute most, with a chemical potential, counted from the element at 0 K, of 0.00 eV for Ge, in equilibrium with solid Ti₅Ge₄ from the Materials Project and solid TiSi from the Materials Project. It would be −0.12 eV on Si3, −0.03 eV on Si2, 0.00 eV on Si1, 2.50 eV on Ti1, 2.64 eV on Ti2, 2.75 eV on Ti4 and 2.98 eV on Ti3, in the growth that favours each. At saturation the heat on Ge is 0.65 eV, with chemical potentials, counted from the elements at 0 K, of −0.80 eV for As and 0.00 eV for Ge, in equilibrium with elemental Ge, solid TiSi from the Materials Project and solid Ti₅Si₂As₂ from Alexandria. That heat depends on how stable solid Ti₅Si₂As₂ really is, for which only a predicted structure was used. The higher that is, the less dissolves.", "Relaxing moves the nearest atoms: 2 Si by 0.05 Å outwards on average; 7 Ti by 0.01 Å inwards on average. By the cell's stress and the host's bulk modulus, each atom of As would shrink the crystal by 0.3 Å³, or 2% of a mean atom's volume. No moment was put on the solute."]}, "run_times": {"this_property": ["Choice of a supercell: 2 s on 16 vCPUs (AMD EPYC).", "r²SCAN single point, 19 runs: from 19 s (16 atoms, 576 k-points) to 9.4 min (96 atoms, 96 k-points) on 16 vCPUs, summing to 61 min.", "r²SCAN relaxation in a fixed cell, 16 runs (96 atoms, 12 k-points): from 69 s (4 steps) to 2.6 min (7 steps) on 16 vCPUs (AMD EPYC), summing to 26 min.", "Together these used 23 vCPU-hours.", "Its runs, timed or not, include those on the perfect crystal, but not any shared ones behind its elements' energies and its competing phases."]}}